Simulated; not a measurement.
{"formula": "RuAl2", "space_group": "Fddd", "property": "effective masses", "method": {"name": "r²SCAN without spin–orbit coupling or phonons, as the bare bands' conductivity masses, averaged over each edge's carriers at 300 K", "program": "The DFT code and BoltzTraP2 26.3.1", "known_error": "We have no test on the edges of a gap that may lie between d levels, whose masses depend strongly on the functional."}, "notes": ["A carrier's mass is the harmonic mean over directions.", "The distance to the next band is the least at one k-point, among the states within 0.1 eV of the edge.", "Coordinates of k are in the reciprocal axes of the conventional cell.", "The remaining notes are on the crystal's structure and ground state.", "In an intermetallic compound, boride, carbide or silicide of a transition metal, the gap in r²SCAN can be too wide as well as too narrow."], "caution": "Some of these results are doubtful; see the notes after them.", "structure": {"origin_choice": 2, "cell": {"a": 4.706, "b": 7.979, "c": 8.783}, "sites": [["Ru", "8a", 0.125, 0.125, 0.125], ["Al", "16f", 0.125, 0.454, 0.125]], "relaxed_in": "r²SCAN", "starting_structure": "a calculated one from the Materials Project"}, "values": {"electron_mass_mₑ": 1.3, "electron_masses_by_direction_mₑ": {"along c": 0.91, "along b": 1.5, "along a": 2.1}, "electron_density_of_states_mass_mₑ": 2.3, "effective_density_of_conduction_states_at_300_K_per_cm3": 8.9e+19, "conduction_bottom_at": "near k = (0.65, 0, 0)", "distance_to_the_next_conduction_band_eV": 0.66, "hole_mass_mₑ": 0.23, "hole_masses_by_direction_mₑ": {"along a": 0.13, "along b": 0.29, "along c": 0.54}, "hole_density_of_states_mass_mₑ": 0.26, "effective_density_of_valence_states_at_300_K_per_cm3": 3.3e+18, "valence_top_at": "Γ", "distance_to_the_next_valence_band_eV": 1.08}, "ground_state": {"method": "r²SCAN", "program": "dft", "energy_above_hull_meV_per_atom": 0, "magnetic_order": "none"}, "notes_on_the_results": {"notes": ["The gap of these bands, 0.17 eV, is well under HSE06's with spin–orbit coupling, 0.58, but HSE06 can overstate the gaps of such compounds, so either may be the nearer."]}, "run_times": {"this_property": ["r²SCAN single point with band energies, 6 runs (6 atoms, 256 k-points): from 2 s (bands at 1 k-point) to 6 s (bands at 320 k-points) on 4 vCPUs (AMD EPYC), summing to 28 s.", "BoltzTraP2, band interpolation and Boltzmann transport (6 atoms, 3 bands, 641 irreducible k-points): 14 s on 4 vCPUs (AMD EPYC).", "Together these used 2.8 vCPU-minutes."]}}